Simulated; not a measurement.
{"formula": "CsHgScSe3", "space_group": "Cmcm", "property": "spin–orbit splittings at the band edges", "method": {"name": "r²SCAN with spin–orbit coupling", "program": "dft", "known_error": "In our tests on 11 semiconductors with no atom heavier than tellurium, r²SCAN's split-off energies were typically 5% under the measured ones (in Carrier and Wei, arXiv:cond-mat/0403409), while its gaps are usually too narrow, and its spin splittings have had only one test against measurement (Sakano et al., arXiv:1205.3005)."}, "notes": ["The bands, and so the gap, were made self-consistent with spin–orbit coupling, with no atom moved.", "The crystal has an inversion, which with time reversal keeps every level twofold, so no band's spins are split.", "The remaining notes are on the crystal's structure and ground state.", "The gap in r²SCAN+rVV10 is typically 20 to 30% too narrow, by our tests."], "caution": "Some of these results are doubtful; see the notes after them.", "structure": {"cell": {"a": 4.077, "b": 15.929, "c": 10.739}, "sites": [["Cs", "4c", 0, 0.2551, 0.25], ["Hg", "4c", 0, 0.5521, 0.25], ["Sc", "4a", 0, 0, 0], ["Se", "4c", 0, 0.9417, 0.25], ["Se", "8f", 0, 0.3838, 0.5308]], "relaxed_in": "r²SCAN+rVV10", "starting_structure": "a calculated one from the Alexandria database"}, "values": {"r²SCAN_gap_without_the_coupling_eV": 1.77, "r²SCAN_gap_with_the_coupling_eV": 1.69, "valence_top_at": "Γ", "conduction_bottom_at": "Γ", "valence_spin_splitting_meV": 0, "valence_spin_splitting_coefficient_α_eV_Å": 0, "conduction_spin_splitting_meV": 0, "conduction_spin_splitting_coefficient_α_eV_Å": 0}, "ground_state": {"method": "r²SCAN+rVV10", "program": "dft", "energy_above_hull_meV_per_atom": 40, "magnetic_order": "none"}, "notes_on_the_results": {"notes": ["Without the coupling, the valence edge at Γ has three levels within 481 meV. With it, the second pair of levels there lies 224 meV lower than the first, and the third 614 meV lower. The closest fit to one threefold level has a split-off energy of 326 meV. That doesn't count as a value, since levels so far apart may be unrelated, and fit by chance.", "Without the coupling, the conduction edge isn't a threefold level that lies clear of the other bands, so it gets no split-off energy."]}, "run_times": {"this_property": ["r²SCAN single point, 2 runs (12 atoms): 18 s (48 k-points) and 30 s (120 k-points) on 4 vCPUs (Intel Xeon).", "r²SCAN single point with band energies (12 atoms, 48 k-points, bands at 49 k-points): 7 s on 16 vCPUs (AMD EPYC).", "r²SCAN single point with band energies (12 atoms, 48 k-points, bands at 8 k-points): 24 s on 4 vCPUs (Intel Xeon).", "r²SCAN+SOC single point with band energies (12 atoms, 48 k-points, with a search for the band edges over many further k-points): 28 s on 16 vCPUs (Intel Xeon).", "Together these used 14 vCPU-minutes."]}}